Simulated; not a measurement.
{"formula": "SiP2", "space_group": "Pa-3", "property": "relaxed structure and ground state", "method": {"name": "optB88-vdW", "program": "VASP 6.6.1", "in_general": "The crystal is relaxed with density functional theory in VASP, a plane-wave PAW code, using optB88-vdW, a nonlocal van der Waals functional, with spin. DFT starts from a learned potential's guess (PET-MAD or PET-OMat) where that lies near the starting structure, and from the starting structure too where the guess goes far. A few collinear magnetic orders are tried wherever a moment survives, and the relaxation keeps the starting symmetry unless such an order lowers it. All this is at 0 K, for perfectly ordered crystals, without zero-point energy, spin–orbit coupling or a Hubbard U. VASP gives the energies, forces and stresses, and our own optimiser moves the atoms and the cell, with the stress corrected for the finite cutoff."}, "values": {"volume_Å3_per_atom": 16.04, "density_g_per_cm3": 3.11, "formation_energy_eV_per_atom": -0.108, "band_gap_eV": 0.0, "magnetic_order": "none"}, "structure": {"cell": {"a": 5.774}, "sites": [["Si", "4a", 0, 0, 0], ["P", "8c", 0.3913, 0.3913, 0.3913]], "relaxed_in": "optB88-vdW", "starting_structure": "a measured one from the Crystallography Open Database", "before_relaxation": {"space_group": "Pa-3", "cell": {"a": 5.691}, "sites": [["Si", "4a", 0, 0, 0], ["P", "8c", 0.3906, 0.3906, 0.3906]]}}, "measured": ["Measured at an unlisted temperature: a = 5.691 Å (Zeitschrift für Kristallographie 167, 1, 1984; COD 8104412). The relaxed volume is 4.4% larger. In the measured cell, the relaxed fractional coordinates put every atom within 0.01 Å of its measured place."], "notes_on_the_results": {"notes": ["Relaxed SiP₂: space group Pa-3, 12 atoms in the primitive cell, 16.04 Å³ per atom, 3.11 g/cm³", "Neighbours: Si has 6 P at 2.43 Å [SiP₆ octahedron, angles 86 to 94°]. P has 1 P at 2.17 Å and 3 Si at 2.43 Å.", "Formation energy: −0.108 eV per atom, from Si (space group Fd-3m) and black P (space group Cmce; measured enthalpies start from red P or else from white P, which lies higher).", "Magnetism: no moments survive from a start with parallel spins.", "Band gap (optB88-vdW): none, as the valence and conduction bands overlap, by at least 0.69 eV. The density of states at the Fermi level, averaged over about 0.1 eV, is 0.14 per eV per atom."]}, "run_times": {"this_calculation": ["VASP, optB88-vdW single point, 2 runs (12 atoms): 19 s (32 k-points, spin-polarised, light settings) and 32 s (250 k-points) on 16 vCPUs.", "The learned potential PET-OMat, finite-difference Hessian to precondition DFT's relaxation (12 atoms): 10 s on 4 vCPUs (AMD EPYC).", "VASP, optB88-vdW relaxation (12 atoms, 5×5×5 k-mesh, 3 steps): 42 s on 16 vCPUs (Intel Xeon).", "VASP, optB88-vdW single point with band energies (12 atoms, 250 k-points, bands at 192 k-points): 2.0 min on 16 vCPUs (Intel Xeon).", "Together these used 57 vCPU-minutes."]}}